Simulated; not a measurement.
{"formula": "Cu2CdSnSe2S2", "space_group": "Fmm2", "property": "point defect", "of": {"defect": "F on S's site"}, "method": {"name": "HSE06 supercell at one k-point, with the atoms held where r²SCAN left them after a search in PBEsol, and corrected for its size", "program": "VASP 6.6.1, with our DFT code for the band gap and the permittivities, and pydefect 0.10.1 for the correction"}, "notes": ["Charges from +1 to −1 were calculated, in a supercell of 48 atoms whose images lie 10.6 Å apart. There, at one mean-value k-point, away from Γ, VASP relaxed nine defect structures with PBEsol, and then, with r²SCAN, the best at each charge that the defect held. A relaxation stops, often at its first step in the second functional, once it is predicted to gain under 4 meV more in the first or 8 meV in the second, and that gain is counted. One that runs out of steps may have up to 50 meV left. The size correction (after Kumagai and Oba) uses a static permittivity of 12.5 to 12.8 by axis, from our DFT code's perturbation theory with r²SCAN. That functional gives this crystal a direct gap of only 0.19 eV, so the permittivity is a rough one, from a coarse k-mesh that avoids the points of high symmetry.", "Only the nearest neighbours are listed, so longer bonds may be left out.", "The remaining notes are on the crystal's structure and ground state.", "r²SCAN puts Cu's and Ag's filled d levels too high, so such a compound's gap is typically 0.6 to 1.1 eV too narrow, and can close."], "caution": "Some of these results are doubtful; see the notes after them.", "values": {"host_band_gap_eV": 0.86, "stable_charges": [1, 0], "further_charges_may_be_stable": true, "transition_levels": [{"charges": "+1/0", "above_valence_band_eV": null, "below_conduction_band_eV": null}]}, "structure": {"cell": {"a": 8.08, "b": 8.071, "c": 11.194}, "sites": [["Cu", "8b", 0.25, 0.25, 0], ["Cd", "4a", 0, 0, 0.2282], ["Sn", "4a", 0, 0, 0.7345], ["Se", "8d", 0.2464, 0, 0.8776], ["S", "8c", 0, 0.2393, 0.5976]], "relaxed_in": "r²SCAN", "starting_structure": "a calculated one from the Open Quantum Materials Database"}, "ground_state": {"method": "r²SCAN", "program": "our DFT code", "energy_above_hull_meV_per_atom": 20, "magnetic_order": "none"}, "notes_on_the_results": {"notes": ["VASP then ran HSE06 on three of the defect's structures and on the perfect cell, with the atoms held. Those are the states that were stable in r²SCAN or might become so, and the hybrid hasn't tested any other charge. The valence-band top is the perfect cell's highest level, moved by r²SCAN's step from its k-point to the true top, and the gap of 0.9 eV is HSE06's by our DFT code. These values leave out spin–orbit coupling, which narrows the ground state's gap by 0.02 eV.", "As the Fermi level rises through the gap, the defect's charge goes from +1 to 0. (+1/0) isn't settled: at a charge of 0, not every starting structure settled in the search for a distortion that traps its electron. It isn't known whether the defect can turn negative.", "Counting from the valence-band top, the study from r²SCAN's energies, in the same gap, has (+1/−1) unsettled at 0.81 eV.", "At a charge of +1, it has 1 Sn at 2.04 Å and 1 Cd at 2.39 Å, where S had 2 Cu at 2.30 Å, 1 Sn at 2.47 Å and 1 Cd at 2.56 Å (of which 2 Cu are now 3.45 to 3.52 Å away), and lies 0.8 Å off the site, and 2 Cu atoms have moved 0.7 Å away from the defect's site.", "These further numbers aren't settled. By HSE06's own states, at +1, 0 and −1, (+1/0) lies 0.29 eV inside the conduction band."], "on_the_method": {"known_error": "Twenty donors' levels were 0.13 eV from measured ones on average, but the eight deeper than 0.1 eV were 0.3 off and the worst 1.2."}}, "run_times": {"this_property": ["Our DFT code, r²SCAN single point (8 atoms, 4×4×4 k-mesh): 8 s on 4 vCPUs (AMD EPYC).", "Our DFT code, HSE06 single point with band energies, 2 runs (8 atoms, 75 k-points): 71 s (bands at 2 k-points) and 96 s (bands at 4 k-points) on 16 vCPUs (AMD EPYC).", "Our DFT code, HSE06 single point (8 atoms, 75 k-points): 55 s on 16 vCPUs (AMD EPYC).", "Our DFT code, r²SCAN single point with band energies (8 atoms, 5×5×5 k-mesh, bands at 4 k-points): 13 s on 4 vCPUs (AMD EPYC).", "Our DFT code, r²SCAN DFPT permittivity and Born charges with their ground state (8 atoms, 4×4×4 k-mesh): 3.3 min on 16 vCPUs (AMD EPYC).", "Our DFT code, r²SCAN DFPT Γ-point phonons with their ground state (8 atoms, 4×4×4 k-mesh): 11 min on 16 vCPUs (AMD EPYC).", "pydefect, finite-size charge corrections, 15 runs: 2 to 3 s each on 4 vCPUs, summing to 37 s.", "Its runs, timed or not, include those on the perfect crystal, and the semilocal search for the defect's structures."]}}